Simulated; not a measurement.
{"formula": "Ag2Pt3O8", "space_group": "C2/m", "property": "magnetic moments under pressure", "method": {"name": "r²SCAN, from cells of slightly less and more volume with the shape and atoms relaxed, at 0 K", "program": "dft", "known_error": "In our tests of r²SCAN on three strongly magnetic metals, the net moment's fall with pressure was within 12% of the measured one in two of them, but three times too small in YFe₂, and in 29 crystals whose d ln m/d ln V was 1 or more, another meta-GGA found no magnetic order in half, and typically differed by a factor of two in the rest."}, "notes": ["The values leave out spin–orbit coupling.", "The remaining notes are on the crystal's structure and ground state.", "Without a U, r²SCAN can turn an insulating oxide or halide with moments into a metal.", "r²SCAN can give a metal moments that are too large, or that the real one lacks, and can choose the wrong order."], "caution": "The crystal's structure or ground state is in some doubt; see the notes after the results.", "structure": {"cell": {"a": 10.729, "b": 6.199, "c": 5.293, "beta": 106.09}, "sites": [["Ag", "4i", 0.2929, 0, 0.8846], ["Pt", "2a", 0, 0, 0], ["Pt", "4h", 0, 0.2537, 0.5], ["O", "4i", 0.0961, 0, 0.3897], ["O", "4i", 0.3977, 0, 0.5708], ["O", "8j", 0.1066, 0.2202, 0.8722]], "relaxed_in": "r²SCAN", "starting_structure": "a calculated one from the Alexandria database"}, "values": {"log_moment_slope_with_log_volume": 0.24, "hydrostatic_bulk_modulus_GPa": 101}, "ground_state": {"method": "r²SCAN", "program": "dft", "energy_above_hull_meV_per_atom": 50, "magnetic_order": "ferromagnetic", "kind_of_order_is_decided_in_this_method": false}, "notes_on_the_results": {"notes": ["With 2% less and more volume (steps of 0.02 in ln V), and the shape and atoms relaxed, in the same magnetic order, the pressure changes by +2.15 and −1.90 GPa, which is a bulk modulus of 101 GPa. Each 1% of volume changes a by 0.56%, b by 0.14% and c by 0.17%, and the angles too.", "The integral of the spin density's size, which is 0.16 μB per atom, changes by −0.72% when squeezed and by +0.25% when stretched, so d ln m/d ln V is 0.24. The net moment changes by −0.013 and +0.004 μB per formula unit.", "The remaining notes are on the crystal's structure and ground state.", "The magnetic order is undecided, since the lowest states are too close to rank with confidence.", "Spin–orbit coupling takes the ground state's density of states at the Fermi level from 0.22 to 0.28 per eV per atom."]}, "run_times": {"this_property": ["r²SCAN relaxation in a fixed cell, 7 runs (13 atoms, 512 k-points, spin-polarised): from 33 s (2 steps) to 56 s (4 steps) on 16 vCPUs (AMD EPYC), summing to 5.4 min."]}}